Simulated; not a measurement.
{"subject": "A step of wet etching: the Sn–O bond of Sn(OH)F₂–OSn(OH)₃, attacked in water by H₂O₂, keeping its O–O bond, with 3 further water molecules", "context": "The cluster is a free molecule that stands for one site of SnO₂, with no lattice to hold it. A metal starts with at most four neighbours here, fewer than it has in many solids, and so may react far more easily than its film. Its levels include its uptake of water, which is taken to be fast, so they aren't like for like with a nonmetal's. It can take up only the case's own few waters, which it shares with any second metal, so it may still have too few. The etchant is met in peroxide baths. Clusters and etchants are crossed systematically, so this needn't be a workable etch, and one step's rate isn't a film's etch rate.", "cluster_smiles": "[OH][Sn]([OH])([OH])[O:2][Sn:1]([OH])([F])[F]", "etchant_smiles": "[OH:3]O", "numbered_atoms": "1 is the centre, 2 leaves it, and 3 or an atom like it attacks. Protons on N, O, S and halogens are free to move, so the names are of the starting forms.", "total_charge": 0, "method": {"search": "A learned potential (OrbMol-v2), with a correction for the solvent that we fitted to DFT, searched at random for the complexes, intermediates and saddles, with protons passing directly or by way of the other molecules. It kept only paths on which the named etchant breaks the named bond, though a water may bind the centre too, and which leave the cluster's other bonds whole. So an attack by another of the molecules, on another bond or on a capping group may be faster. It also left out structures with a further bridge to a metal, which can be much lower. Most of that search ran on a quicker network that we taught to copy the potential, which then refined the lowest. A second search tried more of the waters on each metal, and other ways of sharing them and their protons, at the minima and saddles of the likelier paths, and a third did so again at those that then seemed to decide the barrier. DFT converged those that seemed clearly lower, and ωB97M-V chose among them. B3LYP-D4 binds each of a metal's ligands about 10 kJ/mol more weakly than ωB97M-V. That, and its liking for H₃O⁺, were then allowed for in choosing those forms, the paths and the side wells. All structures are closed shells, so no path by way of radicals, or of the solid's own electrons and holes, was searched.", "structures_and_vibrations": "B3LYP-D4 in PySCF, in a C-PCM continuum of water with SMD's radii (but at least 2 Å for metals), then converged the lowest candidates, followed each saddle downhill to both its ends by relaxations in short steps, and gave the vibrations, by differences of its forces. Its basis is def2-SVP on H to F, and def2-TZVP on heavier atoms without the main groups' f functions, with diffuse functions on N, chalcogens and halogens. Every structure, vibration and energy here is from DFT or beyond. ", "energies": "Final energies are single points by PySCF, in the def2-TZVPD basis with density fitting, in SMD's continuum of water at 25 °C, with SMD18's radii for Br and I and at least 2 Å for each metal. Elements past Kr have def2's scalar-relativistic core potentials, and there is no other relativity, no spin–orbit coupling and no counterpoise correction. The second continuum is C-PCM, with 1.2 times the van der Waals radii (1.32 Å for H, and at least 2.4 Å for metals) and no surface tensions. The values in a vacuum are on the same structures. There most ions with two or more negative charges don't bind their last electrons, which only the basis holds in. CCSD(T) is a composite estimate of its basis limit in a vacuum, with ωB97M-V's solvation energy added: Hartree–Fock in quadruple zeta, MP2's correlation extrapolated from triple and quadruple zeta (both by PySCF), and Psi4's DLPNO-CCSD(T) less its local MP2 in triple zeta, with its normal cut-offs, but for a tight one on pairs and looser ones on triples. The bases are jun-cc-pV(n+d)Z for H, B to F and Al to Cl, cc-pwCVnZ for the d block, and aug-cc-pwCVnZ less its highest diffuse shell for the heavier p block, with core potentials from Cu on. The d block's outer cores and the heavier p block's d shells are correlated, and other cores are frozen. On 14 small reactions of ours, the local approximation was 0.014 eV (0.6% of their mean size) from canonical CCSD(T) on average, and at most 0.04 eV (3%), and bound every complex a little too weakly.", "charges_and_bond_orders": "Charges, Wiberg's bond orders (both in intrinsic atomic orbitals) and frontier levels are ωB97M-V's in SMD. Atoms are numbered by their lines in that point's own structure, and angles are in degrees.", "free_energies": "A free energy adds to each method's energy the zero-point and thermal terms of a rigid rotor and harmonic oscillator, with Grimme's free-rotor entropy for soft modes, at 1 mol/L. Each state is the lowest arrangement that was found for it, with no symmetry number or entropy of conformers, so values are for one bond. Changes of conformer and of hydrogen bonds, the moves of protons away from an intermediate's centre or within the reactants' and products' complexes, and a metal's uptake of water are all taken to be fast.", "barriers_and_rates": "The barrier is the largest rise in free energy along the path, from the separate reactants, their complex, or any intermediate that is reached before that rise's top. B3LYP-D4, with estimated thermal terms, judges which minima off the path are so reached. But where such a minimum seemed deep enough to raise the barrier, and its way in lay within about 30 kJ/mol of that top, ωB97M-V at 25 °C settles it for all methods. Every method's barrier is along the path that is lowest by ωB97M-V, which needn't be its own lowest. Rates are Eyring's, with no tunnelling or recrossing. The continuum is that of pure water at 25 °C at every temperature, which is a rough stand-in for a hot or concentrated bath, and its own entropy is counted in the energy. Bringing molecules together costs a gas's entropy here, so a barrier from the separate reactants probably grows too fast with temperature, by roughly 15 kJ/mol in 100 K, and these rates give no reliable activation energy."}, "known_errors": "These calculations missed their check against measurements, in every method. On 31 measured rates of molecules in water, ωB97M-V's barriers are 13 kJ/mol (17%) off on average, which is over a hundredfold in rate. It orders 49 of 53 clearly different pairs of molecules' rates rightly, but its differences are about as far off as the measured ones are large. Against 19 etch rates of Si, Ge and their compounds, each taken as one site's barrier, it's 27 kJ/mol (30%) off, and orders only 16 of 21 clear pairs rightly, so it doesn't predict selectivities. Its 22 activation energies are 30 kJ/mol (51%) too low on average. No molecule tested an oxidation, fluoride's attack on Si, or any bond of Si or Ge but Si–O, and nothing tested HfO₂, ZrO₂, a low-k film or any III–V compound but AlN. For metals, ωB97M-V's barriers are 15 kJ/mol (29%) too low on average for eight exchanges on dissolved Al and Ga. Against nine etch rates of metals' oxides they are 44 (54%) too low, and order only 8 of 14 clear pairs rightly. In our own tests, three new searches in place of the one, with an earlier and less thorough way of following them up, moved 102 barriers by 4 kJ/mol (6%) on average, 13 of them by over 10, and by at most 26. Converging and vibrating the structures again in a triple-zeta basis on every atom moved 21 smaller cases' barriers by 1.2 kJ/mol (1.4%) on average, and by at most 4. The forces leave out the grid's response. Adding it, on a finer grid, moved 34 structures' free energies by 0.3 kJ/mol on average (0.4% of a typical barrier), and by at most 3.", "separate_reactants": {"about": "The zero of every level is the cluster alone at 1 mol/L, and the etchant together with its waters at 1 mol/L, each in the continuum. Its metal has taken up no more water there, so the other levels include any that it then binds.", "cluster": {"centre": "Sn6", "centre's_charge": 2.15, "centre's_neighbours": [{"atoms": "Sn6–O5", "group": "O(Sn), which leaves", "length_ang": 1.95, "bond_order": 0.75, "charge": -1.01, "hydrogen_bonds_accepted": 0}, {"atoms": "Sn6–O7", "group": "OH", "length_ang": 1.96, "bond_order": 0.76, "charge": -0.9, "hydrogen_bonds_accepted": 0, "angle_from_the_leaving_atom": 114}, {"atoms": "Sn6–F8", "group": "F", "length_ang": 1.946, "bond_order": 0.57, "charge": -0.62, "hydrogen_bonds_accepted": 0, "angle_from_the_leaving_atom": 110}, {"atoms": "Sn6–F9", "group": "F", "length_ang": 1.945, "bond_order": 0.58, "charge": -0.62, "hydrogen_bonds_accepted": 0, "angle_from_the_leaving_atom": 110}], "highest_filled_eV": -11.677, "lowest_empty_eV": -0.953}, "etchant_with_its_waters": {"molecules": "H₂O₂ + 3 H₂O", "highest_filled_eV": -10.452}}, "mechanism": "binding first: the metal takes a new group, beside its waters or in place of one, and the bond breaks afterwards", "lowest_path_found": [{"point": "the reactants' complex", "molecules": "Sn₂H₁₀O₈F₂ + H₂O₂", "free_energy_at_25_C_kJ_per_mol": {"ωB97M-V": -121.4, "PBE0-D3(BJ)": -107.3, "r²SCAN-D4": -131.9, "LC-ωPBE-D3(BJ)": -118.1, "ωB97M-V in C-PCM": -133.4}, "energy_without_thermal_terms_by_ωB97M-V_kJ_per_mol": -199.7, "centre": "Sn6", "centre's_charge": 2.06, "centre's_neighbours": [{"atoms": "Sn6–O5", "group": "OH(Sn), which leaves", "length_ang": 2.08, "bond_order": 0.47, "charge": -0.85, "hydrogen_bonds_accepted": 0}, {"atoms": "Sn6–O7", "group": "OH", "length_ang": 2.022, "bond_order": 0.59, "charge": -0.89, "hydrogen_bonds_accepted": 1, "angle_from_the_leaving_atom": 169}, {"atoms": "Sn6–F8", "group": "F", "length_ang": 1.99, "bond_order": 0.49, "charge": -0.66, "hydrogen_bonds_accepted": 0, "angle_from_the_leaving_atom": 91}, {"atoms": "Sn6–F9", "group": "F", "length_ang": 1.99, "bond_order": 0.49, "charge": -0.67, "hydrogen_bonds_accepted": 0, "angle_from_the_leaving_atom": 90}, {"atoms": "Sn6–O12", "group": "OH₂", "length_ang": 2.172, "bond_order": 0.36, "charge": -0.72, "hydrogen_bonds_accepted": 0, "angle_from_the_leaving_atom": 85}, {"atoms": "Sn6–O13", "group": "OH₂", "length_ang": 2.139, "bond_order": 0.39, "charge": -0.73, "hydrogen_bonds_accepted": 0, "angle_from_the_leaving_atom": 86}]}, {"point": "saddle 1", "what": "Between the two ends of its descents, Sn6–O10 forms.", "unstable_mode_per_cm": "76i", "that_mode_mostly_changes": ["Sn6–O10"], "free_energy_at_25_C_kJ_per_mol": {"ωB97M-V": -93.5, "PBE0-D3(BJ)": -76.9, "r²SCAN-D4": -106.0, "LC-ωPBE-D3(BJ)": -88.2, "ωB97M-V in C-PCM": -105.3}, "energy_without_thermal_terms_by_ωB97M-V_kJ_per_mol": -174.8, "centre": "Sn6", "centre's_charge": 2.07, "centre's_neighbours": [{"atoms": "Sn6–O5", "group": "OH(Sn), which leaves", "length_ang": 2.087, "bond_order": 0.45, "charge": -0.85, "hydrogen_bonds_accepted": 0}, {"atoms": "Sn6–O7", "group": "OH", "length_ang": 1.999, "bond_order": 0.63, "charge": -0.87, "hydrogen_bonds_accepted": 1, "angle_from_the_leaving_atom": 85}, {"atoms": "Sn6–F8", "group": "F", "length_ang": 1.999, "bond_order": 0.5, "charge": -0.66, "hydrogen_bonds_accepted": 0, "angle_from_the_leaving_atom": 167}, {"atoms": "Sn6–F9", "group": "F", "length_ang": 1.972, "bond_order": 0.52, "charge": -0.65, "hydrogen_bonds_accepted": 0, "angle_from_the_leaving_atom": 96}, {"atoms": "Sn6–O10", "group": "OH(O)", "length_ang": 3.282, "bond_order": 0.04, "charge": -0.45, "hydrogen_bonds_accepted": 0, "angle_from_the_leaving_atom": 75}, {"atoms": "Sn6–O13", "group": "OH", "length_ang": 2.004, "bond_order": 0.64, "charge": -0.88, "hydrogen_bonds_accepted": 1, "angle_from_the_leaving_atom": 85}]}, {"point": "intermediate 1", "what": "an intermediate with the bond whole, and a new group other than water on the metal", "molecules": "Sn₂H₁₂O₁₀F₂", "free_energy_at_25_C_kJ_per_mol": {"ωB97M-V": -132.6, "PBE0-D3(BJ)": -114.5, "r²SCAN-D4": -148.3, "LC-ωPBE-D3(BJ)": -129.1, "ωB97M-V in C-PCM": -146.7}, "energy_without_thermal_terms_by_ωB97M-V_kJ_per_mol": -203.2, "centre": "Sn6", "centre's_charge": 2.04, "centre's_neighbours": [{"atoms": "Sn6–O5", "group": "OH(Sn), which leaves", "length_ang": 2.115, "bond_order": 0.41, "charge": -0.85, "hydrogen_bonds_accepted": 0}, {"atoms": "Sn6–O7", "group": "OH", "length_ang": 2.028, "bond_order": 0.58, "charge": -0.91, "hydrogen_bonds_accepted": 1, "angle_from_the_leaving_atom": 87}, {"atoms": "Sn6–F8", "group": "F", "length_ang": 1.993, "bond_order": 0.49, "charge": -0.67, "hydrogen_bonds_accepted": 0, "angle_from_the_leaving_atom": 91}, {"atoms": "Sn6–F9", "group": "F", "length_ang": 2.004, "bond_order": 0.48, "charge": -0.67, "hydrogen_bonds_accepted": 0, "angle_from_the_leaving_atom": 175}, {"atoms": "Sn6–O10", "group": "OH(O)", "length_ang": 2.28, "bond_order": 0.29, "charge": -0.41, "hydrogen_bonds_accepted": 0, "angle_from_the_leaving_atom": 86}, {"atoms": "Sn6–O13", "group": "OH", "length_ang": 2.029, "bond_order": 0.56, "charge": -0.86, "hydrogen_bonds_accepted": 1, "angle_from_the_leaving_atom": 86}]}, {"point": "held point 1", "what": "No clearly lower saddle was found for this part, in which Sn6–O5 breaks, while H19 moves from O10 to O3. So B3LYP-D4 held that bond at a series of lengths, and relaxed each structure from its neighbour, starting from an arrangement that the learned potential had searched for. This is that scan's highest point.", "scan's_lengths_ang": [2.12, 2.22, 2.37, 2.53, 2.7, 2.86, 3.03, 3.2, 3.36], "scan's_B3LYP-D4_energies_above_a_minimum_with_the_bond_whole_kJ_per_mol": [5.3, 8.0, 19.1, 26.1, 37.9, 47.9, 51.8, 54.4, 54.7], "free_energy_at_25_C_kJ_per_mol": {"ωB97M-V": -75.3, "PBE0-D3(BJ)": -61.3, "r²SCAN-D4": -89.9, "LC-ωPBE-D3(BJ)": -71.9, "ωB97M-V in C-PCM": -78.7}, "energy_without_thermal_terms_by_ωB97M-V_kJ_per_mol": -144.5, "centre": "Sn6", "centre's_charge": 2.05, "centre's_neighbours": [{"atoms": "Sn6–O5", "group": "OH(Sn), which leaves", "length_ang": 3.361, "bond_order": 0, "charge": -0.89, "hydrogen_bonds_accepted": 1}, {"atoms": "Sn6–O7", "group": "OH", "length_ang": 1.984, "bond_order": 0.69, "charge": -0.95, "hydrogen_bonds_accepted": 0, "angle_from_the_leaving_atom": 54}, {"atoms": "Sn6–F8", "group": "F", "length_ang": 2.01, "bond_order": 0.48, "charge": -0.68, "hydrogen_bonds_accepted": 0, "angle_from_the_leaving_atom": 103}, {"atoms": "Sn6–F9", "group": "F", "length_ang": 1.976, "bond_order": 0.53, "charge": -0.65, "hydrogen_bonds_accepted": 0, "angle_from_the_leaving_atom": 164}, {"atoms": "Sn6–O10", "group": "O(O)", "length_ang": 2.104, "bond_order": 0.46, "charge": -0.52, "hydrogen_bonds_accepted": 1, "angle_from_the_leaving_atom": 79}, {"atoms": "Sn6–O13", "group": "OH", "length_ang": 2.014, "bond_order": 0.6, "charge": -0.86, "hydrogen_bonds_accepted": 1, "angle_from_the_leaving_atom": 77}]}, {"point": "the products' complex", "molecules": "SnH₆O₅F₂ + SnH₆O₅", "free_energy_at_25_C_kJ_per_mol": {"ωB97M-V": -99.0, "PBE0-D3(BJ)": -86.6, "r²SCAN-D4": -115.8, "LC-ωPBE-D3(BJ)": -95.5, "ωB97M-V in C-PCM": -98.5}, "energy_without_thermal_terms_by_ωB97M-V_kJ_per_mol": -178.1, "centre": "Sn6", "centre's_charge": 2.04, "centre's_neighbours": [{"atoms": "Sn6–O5", "group": "OH₂(Sn), which leaves", "length_ang": 4.063, "bond_order": 0, "charge": -0.72, "hydrogen_bonds_accepted": 0}, {"atoms": "Sn6–O7", "group": "OH", "length_ang": 2.007, "bond_order": 0.64, "charge": -0.95, "hydrogen_bonds_accepted": 0}, {"atoms": "Sn6–F8", "group": "F", "length_ang": 1.991, "bond_order": 0.48, "charge": -0.67, "hydrogen_bonds_accepted": 0}, {"atoms": "Sn6–F9", "group": "F", "length_ang": 1.997, "bond_order": 0.48, "charge": -0.67, "hydrogen_bonds_accepted": 0}, {"atoms": "Sn6–O11", "group": "O(O)", "length_ang": 2.082, "bond_order": 0.48, "charge": -0.53, "hydrogen_bonds_accepted": 1}, {"atoms": "Sn6–O12", "group": "OH₂", "length_ang": 2.194, "bond_order": 0.34, "charge": -0.72, "hydrogen_bonds_accepted": 0}, {"atoms": "Sn6–O13", "group": "OH₂", "length_ang": 2.163, "bond_order": 0.37, "charge": -0.72, "hydrogen_bonds_accepted": 0}]}], "barrier": {"at_25_C_kJ_per_mol": {"ωB97M-V": 58.7, "PBE0-D3(BJ)": 55.5, "r²SCAN-D4": 62.2, "LC-ωPBE-D3(BJ)": 59.3, "ωB97M-V in C-PCM": 71.2}, "range_over_the_methods_kJ_per_mol": 15.7, "that_range_as_percent_of_ωB97M-V's_barrier": 27, "by_ωB97M-V_it_runs": "from intermediate 2, a side well that is reached more easily than that top, to held point 1", "its_parts_by_ωB97M-V_kJ_per_mol": {"energy_in_a_vacuum": 110.5, "the_continuum": -56.5, "zero_point_energy": 4.2, "thermal_enthalpy": -1.1, "minus_T_times_entropy": 1.6}, "the_same_rise_by_the_structures'_B3LYP-D4_kJ_per_mol": 56.7}, "rates": [{"celsius": 25, "barrier_by_ωB97M-V_kJ_per_mol": 58.7, "log10_of_the_rate_per_second_with_1_mol_per_L_of_etchant": {"ωB97M-V": 2.5, "PBE0-D3(BJ)": 3.1, "r²SCAN-D4": 1.9, "LC-ωPBE-D3(BJ)": 2.4, "ωB97M-V in C-PCM": 0.3}}, {"celsius": 80, "barrier_by_ωB97M-V_kJ_per_mol": 59.1, "log10_of_the_rate_per_second_with_1_mol_per_L_of_etchant": {"ωB97M-V": 4.1, "PBE0-D3(BJ)": 4.6, "r²SCAN-D4": 3.6, "LC-ωPBE-D3(BJ)": 4.0, "ωB97M-V in C-PCM": 2.3}}], "other_minima": [{"point": "intermediate 2", "what": "an intermediate with the bond whole, and a new group other than water on the metal", "molecules": "Sn₂H₁₂O₁₀F₂", "free_energy_at_25_C_kJ_per_mol": {"ωB97M-V": -134.0, "PBE0-D3(BJ)": -116.8, "r²SCAN-D4": -152.1, "LC-ωPBE-D3(BJ)": -131.3, "ωB97M-V in C-PCM": -149.9}, "energy_without_thermal_terms_by_ωB97M-V_kJ_per_mol": -198.4, "centre": "Sn6", "centre's_charge": 2.05, "centre's_neighbours": [{"atoms": "Sn6–O5", "group": "OH(Sn), which leaves", "length_ang": 2.098, "bond_order": 0.44, "charge": -0.85, "hydrogen_bonds_accepted": 0}, {"atoms": "Sn6–O7", "group": "OH₂", "length_ang": 2.115, "bond_order": 0.41, "charge": -0.74, "hydrogen_bonds_accepted": 0, "angle_from_the_leaving_atom": 84}, {"atoms": "Sn6–F8", "group": "F", "length_ang": 1.995, "bond_order": 0.49, "charge": -0.67, "hydrogen_bonds_accepted": 0, "angle_from_the_leaving_atom": 171}, {"atoms": "Sn6–F9", "group": "F", "length_ang": 1.989, "bond_order": 0.49, "charge": -0.66, "hydrogen_bonds_accepted": 0, "angle_from_the_leaving_atom": 91}, {"atoms": "Sn6–O10", "group": "O(O)", "length_ang": 2.064, "bond_order": 0.55, "charge": -0.57, "hydrogen_bonds_accepted": 0, "angle_from_the_leaving_atom": 94}, {"atoms": "Sn6–O13", "group": "OH₂", "length_ang": 2.143, "bond_order": 0.39, "charge": -0.74, "hydrogen_bonds_accepted": 0, "angle_from_the_leaving_atom": 88}]}], "net_reaction": {"about": "That bond's reaction with the neutral reagent, between separate molecules in the continuum with no explicit water, each at 1 mol/L but for water, which is pure. Against eight measured equilibria, ωB97M-V's net reactions are 28 kJ/mol (109%) too favourable for the four in which HF replaces a borate's OH, and 6 (47%) off on average for the rest.", "smiles": "OO + [OH][Sn]([OH])([OH])[O][Sn]([OH])([F])[F] >> O[O][Sn]([OH])([F])[F] + [OH][Sn]([OH])([OH])[OH]", "free_energy_at_25_C_kJ_per_mol": {"ωB97M-V": 15.0, "PBE0-D3(BJ)": 14.6, "r²SCAN-D4": 9.7, "LC-ωPBE-D3(BJ)": 17.7, "CCSD(T)": 19.5, "ωB97M-V in C-PCM": 17.9}, "energy_without_thermal_terms_by_ωB97M-V_kJ_per_mol": 35.9}, "other_saddles_or_held_points": {"about": "These are the structures' own B3LYP-D4 energies, with no thermal terms, above the reactants' complex. None is on the paths above.", "list": [{"between": ["intermediate 2", "intermediate 1"], "is_a_saddle": true, "energy_kJ_per_mol": 3.7, "changing_bonds_ang": ["O–H 1.22", "O–H 1.19"]}, {"between": ["intermediate 2", "an intermediate with the bond whole, and a new group other than water on the metal"], "is_a_saddle": true, "energy_kJ_per_mol": 52.2, "changing_bonds_ang": ["O–H 1.20", "O–H 1.23"]}, {"between": ["the products' complex", "intermediate 2"], "is_a_saddle": true, "energy_kJ_per_mol": 54.0, "changing_bonds_ang": ["O–H 1.04", "O–Sn 3.23", "O–H 1.50"]}, {"between": ["intermediate 1", "an intermediate with the bond whole, and a new group other than water on the metal"], "is_a_saddle": true, "energy_kJ_per_mol": 58.1, "changing_bonds_ang": ["O–H 1.23", "O–H 1.80", "O–H 1.20"]}, {"between": ["the products' complex", "an intermediate with the bond whole, and a new group other than water on the metal"], "is_a_saddle": true, "energy_kJ_per_mol": 64.4, "changing_bonds_ang": ["O–Sn 2.88"]}]}, "starts_in_the_search": 8775, "doubts": ["Some of these results are doubtful; see the notes after them."], "series": ["M(OH)F₂–OM(OH)₃, in which what changes is the element M", "Sn(OH)F₂–OSn(OH)₃ with each etchant"], "structures_ang": {"the separate cluster": ["O -2.413 0.898 -1.633", "Sn -1.031 -0.276 -0.866", "O -1.092 -1.823 -2.082", "O -1.227 -0.654 1.080", "O 0.736 0.644 -0.894", "Sn 1.937 0.837 0.630", "O 1.206 0.173 2.323", "F 3.650 0.002 0.233", "F 2.520 2.685 0.798", "H -2.528 1.710 -1.109", "H -0.416 -2.485 -1.855", "H -1.660 -1.507 1.259", "H 0.316 -0.203 2.116"], "the reactants' complex": ["O 0.978 0.675 -2.053", "Sn -0.035 -1.062 -2.258", "O -1.742 -1.082 -1.177", "O -0.845 -0.720 -4.081", "O 0.873 -1.521 -0.344", "Sn 0.861 -0.623 1.532", "O 0.606 0.507 3.189", "F 2.819 -0.917 1.735", "F 0.428 -2.371 2.378", "O -1.627 2.343 1.783", "O -0.332 2.788 2.223", "O 1.293 1.204 0.439", "O -1.224 -0.275 1.203", "O 0.880 -2.742 -2.807", "H 0.713 1.338 -2.711", "H -2.502 -0.747 -1.680", "H -1.391 0.083 -4.080", "H 1.425 0.580 3.707", "H 0.784 1.974 0.773", "H 0.012 1.996 2.743", "H -1.492 0.665 1.381", "H -2.215 2.573 2.526", "H -1.543 -0.537 0.270", "H 1.158 1.129 -0.570", "H 0.702 -2.933 -3.743", "H 1.417 -2.326 -0.379"], "saddle 1": ["O 1.265 -0.203 1.471", "Sn -0.759 -0.252 1.537", "O -0.607 1.934 1.712", "O -2.766 -0.313 1.461", "O -0.784 0.185 -0.581", "Sn 0.430 1.221 -1.925", "O 0.951 2.321 -0.340", "F 1.916 1.992 -3.018", "F -1.024 2.246 -2.777", "O 2.330 -1.153 -0.689", "O 1.389 -2.173 -1.094", "O -0.735 -0.678 3.504", "O 0.470 -0.500 -2.953", "O -0.519 -2.345 0.832", "H 1.636 -0.614 2.268", "H -0.007 2.261 0.966", "H -3.099 -0.040 0.592", "H 1.513 3.079 -0.569", "H -1.637 -0.774 3.849", "H 0.957 -1.718 -1.871", "H 1.929 -0.805 0.173", "H -1.452 2.409 1.626", "H -1.303 -0.494 -1.047", "H 1.069 -0.444 -3.716", "H -1.324 -2.768 0.487", "H 0.165 -2.375 0.101"], "intermediate 1": ["O -0.484 -0.467 -2.904", "Sn -0.635 1.075 -1.286", "O 0.741 2.168 -2.263", "O -1.880 -0.263 -0.377", "O 0.930 -0.009 -0.314", "Sn 1.265 -0.754 1.637", "O 1.519 -2.582 0.796", "F 3.170 -0.173 1.576", "F 1.406 -1.462 3.506", "O -0.915 -1.419 1.603", "O -1.062 -2.824 1.308", "O -0.697 2.305 0.497", "O 0.532 1.021 2.291", "O -2.199 1.984 -2.165", "H 0.356 -0.476 -3.397", "H -0.136 -3.043 1.004", "H -2.779 0.084 -0.266", "H 1.556 -0.388 -0.953", "H -1.389 -0.940 0.788", "H 2.069 -3.158 1.351", "H -0.307 3.189 0.390", "H -0.212 1.846 1.291", "H 1.628 2.019 -1.898", "H 0.073 0.944 3.144", "H -0.648 -1.385 -2.624", "H -1.901 2.709 -2.737"], "held point 1": ["O -0.926 -0.830 -3.173", "Sn -1.056 0.329 -1.252", "O 1.120 0.313 -1.325", "O -3.065 0.163 -1.216", "O -0.769 -1.421 -0.308", "Sn 1.315 -1.207 2.320", "O 1.303 -2.633 0.942", "F 0.425 -2.348 3.716", "F 2.921 -1.142 3.469", "O 2.269 0.062 0.940", "O 2.517 1.387 1.454", "O -0.950 1.453 0.599", "O -0.015 0.266 2.662", "O -0.846 2.006 -2.337", "H -0.528 -0.347 -3.919", "H 1.672 1.848 1.292", "H -3.495 0.986 -1.501", "H -1.607 -1.778 0.027", "H 1.595 0.212 -0.421", "H 0.596 -2.346 0.311", "H -0.524 2.325 0.534", "H -0.578 0.981 1.431", "H 1.499 1.092 -1.765", "H -0.708 -0.010 3.284", "H -0.456 -1.682 -3.117", "H -1.710 2.321 -2.650"], "the products' complex": ["O -0.486 3.945 -0.424", "Sn 0.465 2.203 -0.334", "O 0.531 1.053 1.338", "O 0.769 0.973 -1.900", "O -1.571 1.425 -0.576", "Sn -0.556 -2.473 -0.041", "O -0.633 -3.485 1.691", "F 0.735 -3.762 -0.839", "F -2.080 -3.384 -0.957", "O -1.584 -0.560 1.934", "O -1.757 -0.872 0.536", "O 1.221 -1.355 0.596", "O -0.372 -1.322 -1.863", "O 2.300 3.034 -0.207", "H 0.149 4.678 -0.361", "H 1.132 1.416 2.011", "H 1.709 0.934 -2.144", "H -0.984 -2.908 2.389", "H 1.725 -1.810 1.293", "H -1.687 0.487 -0.187", "H -0.063 -1.822 -2.636", "H -0.849 0.105 1.902", "H 0.122 -0.422 -1.858", "H 1.030 -0.420 0.931", "H 2.990 2.357 -0.118", "H -2.259 1.983 -0.176"], "intermediate 2": ["O 0.451 1.824 0.365", "Sn 0.254 1.022 -1.521", "O 0.420 2.862 -2.339", "O 2.514 0.866 -1.313", "O 0.221 -0.876 -0.483", "Sn -0.769 -1.586 1.225", "O -2.460 -0.630 0.388", "F -1.918 -2.037 2.792", "F -1.199 -3.289 0.292", "O 0.931 -2.461 2.003", "O 1.558 -1.604 2.986", "O 0.553 0.034 -3.255", "O -0.274 0.270 2.176", "O -1.816 0.871 -1.452", "H 0.066 2.713 0.417", "H 0.318 2.816 -3.303", "H 2.841 0.809 -0.398", "H -2.244 0.070 -0.414", "H 0.237 -0.881 -3.195", "H 1.290 -2.015 3.828", "H 2.912 0.118 -1.792", "H 0.869 -1.511 -0.830", "H 0.034 0.984 1.458", "H 0.500 0.080 2.747", "H -3.041 -0.191 1.032", "H -2.247 1.741 -1.414"]}, "notes_on_the_results": {"doubts": ["The highest point of the climb is held point 1, and no saddle, so the barrier is only a rough one."]}, "run_times": ["search by a learned potential (OrbMol-v2) plus a model of solvation (26 atoms): 848 s on 32 vCPUs (AMD EPYC).", "convergence of saddles, with the descents to their ends, by B3LYP-D4 in C-PCM water, in PySCF, 16 runs (26 atoms): 274 to 2,199 s each on 16 vCPUs (AMD EPYC, Intel Xeon).", "relaxation of the lowest candidates by B3LYP-D4 in C-PCM water, in PySCF, 9 runs (26 atoms): 62 to 597 s each on 16 vCPUs (AMD EPYC).", "search by a learned potential (OrbMol-v2) plus a model of solvation, 6 runs (13 to 26 atoms): 67 to 2,064 s each on 16 vCPUs (AMD EPYC, Intel Xeon).", "vibrations by B3LYP-D4 in C-PCM water, in PySCF, 12 runs (26 atoms): 604 to 1,292 s each on 32 vCPUs (AMD EPYC, Intel Xeon).", "def2-TZVPD single points in PySCF, in four functionals in SMD water, and in ωB97M-V also in C-PCM and a vacuum, 21 runs (26 atoms): 764 to 1,406 s each on 8 vCPUs (AMD EPYC, Intel Xeon).", "relaxed scan of a bond by B3LYP-D4 in C-PCM water, in PySCF (26 atoms): 914 s on 16 vCPUs (AMD EPYC).", "relaxation of the lowest candidates by B3LYP-D4 in C-PCM water, in PySCF (13 atoms): 306 s on 8 vCPUs (AMD EPYC).", "vibrations by B3LYP-D4 in C-PCM water, in PySCF (13 atoms): 202 s on 16 vCPUs (AMD EPYC).", "relaxation of the lowest candidates by B3LYP-D4 in C-PCM water, in PySCF, 4 runs (4 to 13 atoms): 19 to 141 s each on 4 vCPUs (AMD EPYC).", "vibrations by B3LYP-D4 in C-PCM water, in PySCF, 4 runs (4 to 13 atoms): 13 to 184 s each on 4 vCPUs (AMD EPYC, Intel Xeon).", "search by a learned potential (OrbMol-v2) plus a model of solvation, 3 runs (4 to 9 atoms): 60 to 143 s each on 4 vCPUs (AMD EPYC).", "def2-TZVPD single points in PySCF, in four functionals in SMD water, and in ωB97M-V also in C-PCM and a vacuum, 5 runs (4 to 13 atoms): 22 to 385 s each on 4 vCPUs (AMD EPYC, Intel Xeon)."]}